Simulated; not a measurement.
{"formula": "GaP", "space_group": "F-43m", "property": "the elastic constants, and the bulk, shear and Young's moduli, in a hybrid", "method": {"name": "small strains in a hybrid, starting from the crystal as relaxed in r²SCAN0", "program": "dft", "run_in": "r²SCAN0", "as_run": ["The DFT code strained the relaxed crystal in r²SCAN0. Its stresses are corrected for a coarse k-mesh by runs of r²SCAN."], "in_general": "The crystal is strained slightly along each independent direction, in the hybrid that relaxed it and its own magnetic order. Each cell's atoms are relaxed on a coarse k-mesh, and r²SCAN's change of stress on a fine one corrects for that, except in a magnetic or correlated insulator, or where a strain nearly closes r²SCAN's gap. The moduli are Hill's means at 0 K. The DFT code relaxes the crystal and each strained cell's atoms, and gives the stresses. Our own scripts combine them and fit the constants."}, "notes": ["The DFT code strained the relaxed crystal in r²SCAN0. Its stresses are corrected for a coarse k-mesh by runs of r²SCAN."], "structure": {"cell": {"a": 5.436}, "sites": [["Ga", "4a", 0, 0, 0], ["P", "4c", 0.25, 0.25, 0.25]], "relaxed_in": "r²SCAN0", "starting_structure": "a measured one from the Crystallography Open Database"}, "values": {"bulk_modulus_in_GPa": 94, "shear_modulus_in_GPa": 61, "Young's_modulus_in_GPa": 151}, "notes_on_the_results": {"notes": ["Elastic constants in GPa (atoms relaxed under strains of about 1%): C₁₁ = 152, C₁₂ = 65.1, C₄₄ = 77.5.", "A polycrystal, by Hill's mean: bulk modulus 94.0 GPa, shear modulus 61.4 GPa, Young's modulus 151 GPa, Poisson's ratio 0.23.", "Held at the hybrid's lattice and not its own, and with its atoms relaxed, r²SCAN gives a bulk modulus of 91.0 GPa and a shear modulus of 58.4 GPa."]}, "run_times": {"this_calculation": ["r²SCAN relaxation in a fixed cell for the elastic constants, 3 runs (2 atoms, 432 k-points): from 3 s (1 step) to 10 s (3 steps) on 4 vCPUs (AMD EPYC), summing to 23 s.", "r²SCAN0 relaxation in a fixed cell for the elastic constants, 2 runs (2 atoms, 5×5×5 k-mesh, 2 steps): 9 to 23 s each on 16 vCPUs (AMD EPYC).", "r²SCAN single point for the elastic constants, 4 runs (2 atoms): from 2 s (5×5×5 k-mesh) to 3 s (432 k-points) on 4 vCPUs (AMD EPYC), summing to 11 s.", "Together these used 11 vCPU-minutes."]}}